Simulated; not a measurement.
{"formula": "InN", "space_group": "P6_3mc", "property": "relaxed structure and ground state", "method": {"name": "vdW-DF-cx", "program": "VASP 6.6.1", "in_general": "The crystal is relaxed with density functional theory in VASP, a plane-wave PAW code, using vdW-DF-cx, a nonlocal van der Waals functional, with spin. DFT starts from a learned potential's guess (PET-MAD or PET-OMat) where that lies near the starting structure, and from the starting structure too where the guess goes far. A few collinear magnetic orders are tried wherever a moment survives, and the relaxation keeps the starting symmetry unless such an order lowers it. All this is at 0 K, for perfectly ordered crystals, without zero-point energy, spin–orbit coupling or a Hubbard U. VASP gives the energies, forces and stresses, and our own optimiser moves the atoms and the cell, with the stress corrected for the finite cutoff."}, "values": {"volume_Å3_per_atom": 15.58, "density_g_per_cm3": 6.86, "formation_energy_eV_per_atom": -0.016, "band_gap_eV": 0.0, "magnetic_order": "none"}, "structure": {"cell": {"a": 3.544, "c": 5.73}, "sites": [["In", "2b", "1/3", "2/3", 0], ["N", "2b", "1/3", "2/3", 0.3786]], "relaxed_in": "vdW-DF-cx", "starting_structure": "a measured one from the Crystallography Open Database", "before_relaxation": {"space_group": "P6_3mc", "cell": {"a": 3.533, "c": 5.693}, "sites": [["In", "2b", "1/3", "2/3", 0], ["N", "2b", "1/3", "2/3", 0.375]]}}, "measured": ["Measured at an unlisted temperature: a = 3.533 Å and c = 5.693 Å (Juza and Hahn, Zeitschrift für anorganische und allgemeine Chemie, 1938; COD 1010169). Cells that old were often given in kX units, and so may be 0.2% too short. The relaxed volume is 1.3% larger. In the measured cell, the relaxed fractional coordinates put every atom within 0.01 Å of its measured place."], "notes_on_the_results": {"notes": ["Relaxed InN: space group P6_3mc, 4 atoms in the primitive cell, 15.58 Å³ per atom, 6.86 g/cm³", "Neighbours: In has 4 N (3 at 2.16 and 1 at 2.17 Å) [InN₄ tetrahedron]. N has 4 In (3 at 2.16 and 1 at 2.17 Å). The shortest In–In distance is 3.52 Å.", "Formation energy: −0.016 eV per atom, from tetragonal In (space group I4/mmm) and N₂ molecules.", "Magnetism: no moments survive from a start with parallel spins.", "Band gap (vdW-DF-cx): none, or under 0.05 eV, as the valence and conduction bands touch or nearly do. The density of states at the Fermi level, averaged over about 0.1 eV, is under 0.02 per eV per atom."]}, "run_times": {"this_calculation": ["VASP, vdW-DF-cx single point (4 atoms, 100 k-points, spin-polarised, light settings): 27 s on 16 vCPUs (AMD EPYC).", "The learned potential PET-OMat, finite-difference Hessian to precondition DFT's relaxation, 2 runs (4 atoms): 8 to 9 s each on 4 vCPUs (AMD EPYC).", "VASP, vdW-DF-cx relaxation, 2 runs (4 atoms, 3 steps): 55 s (486 k-points) and 2.9 min (2,250 k-points) on 16 vCPUs (AMD EPYC).", "VASP, vdW-DF-cx single point with band energies (4 atoms, 847 k-points, bands at 620 k-points): 1.9 min on 16 vCPUs (AMD EPYC).", "Together these used 1.7 vCPU-hours."]}}